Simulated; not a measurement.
{"formula": "TbY3V4O16", "space_group": "C222", "property": "effective masses", "method": {"name": "r²SCAN without spin–orbit coupling or phonons, as the bare bands' conductivity masses, averaged over each edge's carriers at 300 K", "program": "Our DFT code and BoltzTraP2 26.3.1"}, "notes": ["A carrier's mass is the harmonic mean over directions.", "The distance to the next band is the least at one k-point, among the states within 0.1 eV of the edge.", "Real 4f levels, which are left out, can lie within the gap, and then take the place of a band edge.", "The calculated cell is nearly 2 copies of a smaller one. That folds the bands, so the next band can be the same one, brought from another wavevector.", "The remaining notes are on the crystal's structure and ground state.", "Tb is calculated as trivalent, with its 4f electrons held in the core, so their moment and levels are left out. Its PAW file is pslibrary's, regenerated with an added f projector that was set by agreement with VASP.", "Tb's filled 4f level can really lie above the anions' bands, and narrow the gap greatly.", "The gap in r²SCAN is usually too narrow, unless a real 4f level lies inside it."], "caution": "Some of these results are doubtful; see the notes after them.", "values": {"electron_mass_mₑ": 1.2, "electron_masses_by_direction_mₑ": {"along a": 1.0, "along b": 1.4, "along c": 1.4}, "electron_density_of_states_mass_mₑ": 1.2, "effective_density_of_conduction_states_at_300_K_per_cm3": 3.3e+19, "distance_to_the_next_conduction_band_eV": 0.35, "hole_mass_mₑ": 4.2, "hole_masses_by_direction_mₑ": {"along b": 3.5, "along c": 3.6, "along a": 7.0}, "hole_density_of_states_mass_mₑ": 6.1, "effective_density_of_valence_states_at_300_K_per_cm3": 3.8e+20, "distance_to_the_next_valence_band_eV": 0.03}, "structure": {"cell": {"a": 6.286, "b": 10.092, "c": 10.092}, "sites": [["Tb", "2a", 0, 0, 0], ["Y", "2c", 0.5, 0, 0.5], ["Y", "4k", 0.25, 0.25, 0.2503], ["V", "2b", 0, 0.5, 0], ["V", "2d", 0, 0, 0.5], ["V", "4k", 0.25, 0.25, 0.7492], ["O", "8l", 0.0762, 0.1584, 0.8412], ["O", "8l", 0.0763, 0.3421, 0.6575], ["O", "8l", 0.1735, 0.092, 0.408], ["O", "8l", 0.1734, 0.408, 0.092]], "relaxed_in": "r²SCAN", "starting_structure": "a guess, made by putting other elements into another crystal's structure, and relaxing or resizing it with learned potentials"}, "ground_state": {"method": "r²SCAN", "program": "our DFT code", "energy_above_hull_meV_per_atom": 0, "magnetic_order_without_4f_moments": "none"}, "notes_on_the_results": {"on_the_method": {"known_error": "We have no test on bands as narrow as its holes', whose masses depend strongly on the functional, and whose real carriers often hop as small polarons."}}, "run_times": {"this_property": ["Our DFT code, r²SCAN single point with band energies, 5 runs (24 atoms, 32 k-points): from 14 s (bands at 40 k-points) to 54 s (bands at 217 k-points) on 16 vCPUs (Intel Xeon), summing to 3.5 min.", "Our DFT code, r²SCAN single point with band energies, 2 runs (24 atoms, 32 k-points): 24 s (bands at 1 k-point) and 26 s (bands at 4 k-points) on 4 vCPUs (Intel Xeon).", "BoltzTraP2, band interpolation and Boltzmann transport (24 atoms, 10 bands, 487 irreducible k-points): 23 s on 4 vCPUs (AMD EPYC).", "Together these used 61 vCPU-minutes."]}}